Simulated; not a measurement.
{"formula": "Ti5CO2N2", "space_group": "R-3m", "property": "optical response and colour of a metal", "method": {"name": "r²SCAN", "program": "dft", "known_error": "In our tests on 21 metals, its reflectance near 633 nm missed the measured one by 4 percentage points in the median, but by 19 to 28 in copper, TiN and AuAl₂, and in an earlier test by 38 in VN."}, "notes": ["The spectrum is that of independent particles, without local fields or spin–orbit coupling. The free electrons' damping isn't calculated, but taken as 0.1 eV. The transitions between bands are smeared by 0.1 eV, and their lifetimes, which would smooth peaks and dips, are left out.", "A reflectance is a flat surface's at normal incidence, and the colour is that of its mirror reflection in daylight. They and ε are means over polarisations. The film is free-standing and has that mean ε, and the sunlight is AM1.5G. The sphere is far smaller than the wavelength, and a value for a range is a mean over photon energy.", "The lowest plasmon is taken as the first energy at which ε₁ rises through zero with an ε₂ under 2, or under 5 if that zero is sharp. The strongest peak of energy loss can lie far higher. Over 8 eV ε₁ often grazes zero, so the plasmon can be many eV wide, and another zero could have counted. Its energy hasn't been tested against measurement."], "caution": "The crystal's structure or ground state is in some doubt; see the notes after the results.", "values": {"unscreened_plasma_energy_of_free_electrons_eV": 5.36, "least_unscreened_plasma_energy_over_polarisations_eV": 2.94, "polarisation_of_plasmon_and_onset": "across c", "lowest_plasmon_eV": 12.1, "interband_onset_eV": null, "reflectance_percent": {"450 nm": 48, "550 nm": 69, "633 nm": 79, "650 nm": 80}, "permittivity_at_633_nm": {"ε1": -11, "ε2": 5.7}, "interband_ε2": {"0.5 eV": 85, "0.75 eV": 28, "1 eV": 17, "1.25 eV": 25, "1.5 eV": 12, "2 eV": 5.2, "3 eV": 3.0, "5 eV": 5.4}, "plasmonic_quality_−ε1/ε2_at_633_nm": 2.0, "colour_CIELAB": {"L*": 87, "a*": -1, "b*": 19, "C*": 19}, "sunlight_absorbed_by_an_opaque_piece_percent": 26, "daylight_through_a_10_nm_film_percent": 54, "width_of_hyperbolic_range_eV": 0.0, "absorption_of_a_small_sphere_in_water_um2_per_um3": {"400 to 700 nm": 47, "700 to 1350 nm": 2.8}, "mean_interband_ε2_from_800_to_2500_nm": 28}, "structure": {"cell": {"a": 3.004, "c": 37.45}, "sites": [["Ti", "3a", 0, 0, 0], ["Ti", "6c", 0, 0, 0.1974], ["Ti", "6c", 0, 0, 0.3965], ["C", "3b", 0, 0, 0.5], ["O", "6c", 0, 0, 0.0984], ["N", "6c", 0, 0, 0.3003]], "relaxed_in": "r²SCAN", "starting_structure": "a calculated one, made by putting other elements into a structure from the Materials Project or the Crystallography Open Database and relaxing it with the learned potential PET-OMat"}, "ground_state": {"method": "r²SCAN", "program": "dft", "energy_above_hull_meV_per_atom": 45, "magnetic_order": "none", "kind_of_order_is_decided_in_this_method": false}, "notes_on_the_results": {"notes": ["The free electrons' plasma energy is 5.36 eV (6.2 across c and 2.9 along c). The plasmon is given for light polarised across c, where the crystal conducts best. That polarisation's ε₁ first rises through zero at 3.16 eV, but with an ε₂ of 2.6 that is too damped to count as a plasmon. With such a loss a zero counts only if its width is under a fifth of its energy, and this one's width is 1.03 eV. The lowest zero that is sharp, or has little loss, is the plasmon at 12.10 eV.", "Up to 8 eV, the mean ε₂ of the transitions between bands has local peaks of 28 at 1.2 eV and 8.8 at 5.8 eV. For light polarised across c, the ε₂ of the transitions between bands is already over 1 at 0.3 eV, the lowest energy that is looked at, so no onset is given. A clear window, in which it stays under 1 just above the plasmon, is looked for only where the plasmon lies under 5 eV.", "At 633 nm, depending on the polarisation, it reflects 80% across c and 75% along c, a contrast of 5 points.", "Between 0.5 and 5 eV, a small sphere of it in water absorbs with its most prominent peak at 2.71 eV, where its cross-section for each volume is 84 μm² per μm³ and ε is −3.0 + 2.9i for the polarisation that absorbs most. The sphere's plasmon needs ε₁ near −3.5 and a small ε₂.", "From 7.72 eV to 8 eV, the highest that is looked at, ε₁ is negative for one polarisation and positive for another, and that is the widest of several such stretches. But to count as hyperbolic it has to be larger in size than ε₂ in both, and no such range is 0.05 eV wide. Within that stretch it comes nearest at 7.84 eV, where ε is −0.32 + 6.6i across c and 1.4 + 6.7i along c.", "The remaining notes are on the crystal's structure and ground state.", "The magnetic order is undecided, since the lowest states are too close to rank with confidence."]}, "run_times": {"this_property": ["r²SCAN single point with independent-particle optics (10 atoms, 675 k-points, 105 bands, k·p interpolation between the k-points): 64 s on 4 vCPUs (AMD EPYC)."]}}